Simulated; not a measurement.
{"formula": "Hg3O2Cl2", "space_group": "P2_1/c", "property": "band gap", "method": {"name": "HSE06, without phonons or spin–orbit coupling, but for the values that name the coupling", "program": "dft", "known_error": "In our tests on 150 semiconductors to which it gave 1 to 4 eV, HSE06 missed the measured gap by 0.3 eV on average, and was up to about 1 eV too narrow in ionic ones."}, "notes": ["The change that spin–orbit coupling makes to the gap is from HSE06 made self-consistent with it.", "In our tests on 16 gaps under 4 eV, HSE06 with the coupling was 0.2 eV narrower than measured on average, and it can be 1 eV narrower in an ionic crystal."], "values": {"band_gap_eV": 1.34, "gap_type": "direct", "valence_top_at": "Γ", "conduction_bottom_at": "Γ", "least_direct_gap_eV": 1.34, "band_gap_with_spin_orbit_eV": 1.28, "least_direct_gap_with_spin_orbit_eV": 1.28}, "structure": {"cell": {"a": 6.314, "b": 6.947, "c": 6.903, "beta": 113.52}, "sites": [["Hg", "2a", 0, 0, 0], ["Hg", "4e", 0.4188, 0.1388, 0.7643], ["O", "4e", 0.3283, 0.1039, 0.0625], ["Cl", "4e", 0.2161, 0.6234, 0.9523]], "relaxed_in": "r²SCAN", "starting_structure": "a calculated one from the Materials Project"}, "ground_state": {"method": "r²SCAN", "program": "dft", "energy_above_hull_meV_per_atom": 9, "band_gap_eV": 0.57, "band_gap_with_spin_orbit_eV": 0.52, "magnetic_order": "none"}, "notes_on_the_results": {"notes": ["The remaining notes are on the crystal's structure and ground state.", "Another structure of this formula, a measured one (COD 2106236) in space group P2_1/c too but with its atoms arranged differently, lies 8 meV per atom below the crystal."]}, "run_times": {"this_property": ["HSE06 single point with band energies (14 atoms, 56 k-points, bands at 5 k-points): 50 s on 16 vCPUs (AMD EPYC).", "HSE06 single point (14 atoms, 20 k-points): 14 s on 16 vCPUs (AMD EPYC).", "HSE06+SOC single point (14 atoms, 20 k-points): 95 s on 16 vCPUs (AMD EPYC).", "Together these used 42 vCPU-minutes."]}}